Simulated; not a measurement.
{"property": "adsorption energy beyond DFT", "adsorbate": "AlMe3", "adsorbate_name": "trimethylaluminium", "adsorbate_formula": "C3H9Al", "surface": "bare Al(111)", "series": ["Adsorption of the methylaluminium chlorides on bare Al(111), changing the number of Cl", "Adsorption of compounds of Al on bare Al(111), changing the ligands", "Adsorption of the compounds MMe3 on bare Al(111), changing the central atom M", "Adsorption of AlMe3 on the close-packed faces of bare metals, changing the metal"], "definition": "The energy of the slab with one adsorbate, less those of the relaxed clean slab and the free adsorbate, so that a negative one means binding. It has no zero-point, thermal or spin–orbit term.", "slab": "The slab was cut from the bulk crystal, with 4 atomic layers. The lowest 2 are held at the bulk's places. Its cell has 64 Al, and one adsorbate on one side, which is 0.91 per nm².", "structures": "A value beyond DFT is from single points on r²SCAN+rVV10's lattice and structures, and not at its own minimum. The structure with the adsorbate is the lowest found in which it stays whole, from poses that learned potentials proposed. Its Al is near enough to the surface's Al for a long or partial bond.", "methods": {"RPA": "Exact exchange and the RPA's correlation on PBEsol's orbitals, with PAW, cutoffs of 570 eV for the orbitals and 200 eV for the response, and the DFT code's own corrections for that cutoff and for the mesh. It takes the whole slab, without spin, in a cell 24 Å high, with a shifted 2×2 mesh, and the free adsorbate in a box. The slab has Fermi–Dirac smearing of 0.1 eV.", "the functionals": "Plane-wave PAW DFT, with a dipole correction and Gaussian smearing of 0.2 eV, extrapolated to none. r²SCAN+rVV10 relaxed the slabs at a cutoff of 570 eV with a shifted 2×2 mesh, and their energies are single points with a Γ-centred 3×3 mesh. rev-vdW-DF2 and vdW-DF2 each relaxed the lowest structure and its references again, with no search of its own (so a looser form may be lower in it) and with the slab scaled to its own lattice, at 510 eV (570 for vdW-DF2). The free adsorbate is in a box, at Γ with 0.01 eV of smearing, relaxed from a conformer that the learned potential OrbMol chose. The DFT code's cutoffs are the middle of a smooth edge, and its single points have its search for lower electronic states. The slab's runs have no spin."}, "known_errors": {"beyond DFT": "This sort of face and adsorbate is unchecked against measurements. Against 16 measured energies of NH₃ and small organic molecules on Cu, Ag, Au and Pt, RPA erred by 0.12 eV (18%) on average, and missed our marks for changes between like cases; r²SCAN+rVV10 erred by 0.22 eV (31%) in the same cases. In tests of convergence alone, a finer mesh or a higher response cutoff moved the RPA by 0.01 eV (1%) on average.", "the functionals": "Against 16 measured energies of NH₃ and small organic molecules on Cu, Ag, Au and Pt, r²SCAN+rVV10 failed our check. It missed them by 0.22 eV on average (31% of their mean), always binding too strongly, and changes between like cases by 0.22 eV (42%). The other methods' errors in the energies were 11% in rev-vdW-DF2, 34% in vdW-DF2 and 55% in RPBE (4 cases). None of those adsorbates had Al. Against the RPA on its own structures, on Cu, Ru, Mo and TiN, r²SCAN+rVV10 bound molecules more strongly by 0.42 eV on average (44%, in 38 cases), and atoms and radicals by 0.45 eV (12%, in 17). rev-vdW-DF2 did so by 21% and 13%. In 70 random cases, two searches that were at least as thorough as this one differed by over 0.05 eV in five (by up to 1.2 eV, or about 50%), and in a sixth only one of them found a minimum with the molecule whole. So a lower structure is missed in a few per cent or more. In 25 cases, 1.3 to 2 times the area moved the energy by 0.02 eV on average (1%), and 0.19 at most. On ten metallic faces two more held layers moved CO's and O's energies by 0.06 eV on average (2%), and by 0.13 at most."}, "notes": ["The energies count from a single molecule, but its vapour can be largely dimers or larger clusters, from which it would bind less strongly."], "adsorption_energy_eV": {"RPA": -0.31, "r²SCAN+rVV10": -0.68, "rev-vdW-DF2": -0.67, "vdW-DF2": -0.46}, "agreement": "All the methods agree on the sign.", "structure": {"about": "In Å, from the slab's nearest atom, with z along the outward normal.", "cell_ang": [[11.281, 0.0, 0.0], [-5.641, 9.77, 0.0], [0.0, 0.0, 28.0]], "adsorbate": ["Al 0.02 1.62 2.57", "C 0.05 -0.29 3.13", "H -0.83 -0.88 2.87", "H 0.07 -0.20 4.22", "H 0.94 -0.86 2.85", "C 1.66 2.60 3.13", "H 2.61 2.15 2.85", "H 1.58 2.54 4.22", "H 1.69 3.66 2.88", "C -1.65 2.54 3.11", "H -1.74 3.60 2.85", "H -2.59 2.05 2.85", "H -1.57 2.50 4.21"], "nearest_atoms_of_the_slab": ["Al 0.00 0.00 0.00", "Al 1.41 2.45 0.00", "Al -1.41 2.45 0.00", "Al 4.24 2.44 -0.07", "Al 1.42 -2.45 -0.07", "Al -4.23 2.45 -0.07", "Al -2.82 4.89 -0.06", "Al -1.41 -2.44 -0.07", "Al 2.83 4.89 -0.07", "Al -2.82 0.00 -0.07", "Al 2.83 0.00 -0.07", "Al 0.00 4.89 -0.07"]}, "run_times": ["the RPA on PBEsol's orbitals, in the DFT code, 2 runs (64 to 77 atoms): 133 to 157 s each on one H200.", "the RPA on PBEsol's orbitals, for the free adsorbate, in the DFT code (13 atoms): 27 s on one H100."]}